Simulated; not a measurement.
{"series": "Loss of OH from Ti(OH)2Z2 as a radical, in the gas", "what_changes": "the ligand Z, which stays", "about": "These values are gathered from the members' own records, and the series may have further members that aren't given here. A pair of members is compared in the methods that have both. The methods disagree on it if two put it in opposite orders, each by more than any stated margin, and it's otherwise too close to tell if one is within that margin. Signs are counted likewise. A percentage is null where the mean size is within the margin. Agreement between methods doesn't show that they're right.", "quantities": [{"quantity": "the reaction's enthalpy at 298 K, in kJ/mol", "methods_and_checks": ["Single points, in Gaussian bases, on PBE0-D3(BJ) structures, with shared vibrational and spin–orbit terms. CCSD(T) is in a triple-zeta basis, with MP2's correction to quadruple zeta. A member may never have been made. The check that follows covers only the members that are marked as within it. On 30 measured transition metals' bond enthalpies (nearly all to F, Cl or methyl, and none of them to Zr or Hf), ωB97M-V is off by a mean of 18 kJ/mol (4.8%), and passes the marks that were set beforehand."], "members": [{"member": "TiCp2(OH)2 (Z = Cp)", "note": "ωB97M-V's reaction energy is 31 kJ/mol below CCSD(T)'s 351 (both electronic), so the main value is unsure.", "ωB97M-V": 307.7, "PBE0-D3(BJ)": 310.3, "r²SCAN-D4": 341.4, "ωB97M(2)": 338.2, "CCSD(T)": 338.9}, {"member": "TiF2(OH)2 (Z = F)", "ωB97M-V": 428.5, "PBE0-D3(BJ)": 431.0, "r²SCAN-D4": 460.4, "ωB97M(2)": 442.1, "CCSD(T)": 442.8}, {"member": "TiCl2(OH)2 (Z = Cl)", "ωB97M-V": 409.8, "PBE0-D3(BJ)": 415.6, "r²SCAN-D4": 447.1, "ωB97M(2)": 429.7, "CCSD(T)": 430.4}, {"member": "Ti(NMe2)2(OH)2 (Z = NMe2, dimethylamido)", "ωB97M-V": 455.4, "PBE0-D3(BJ)": 453.5, "r²SCAN-D4": 475.9, "ωB97M(2)": 473.2, "CCSD(T)": 476.7}], "agreement": {"margin": 4.0, "all methods": {"on_each_member's_sign": {"agree": 4, "disagree": 0}, "on_each_pair's_order": {"agree": 6, "disagree": 0}}, "PBE0-D3(BJ) against ωB97M-V": {"on_each_member's_sign": {"agree": 4, "disagree": 0}, "on_each_pair's_order": {"agree": 6, "disagree": 0}, "mean_difference": 2.25, "mean_absolute_difference_as_percent_of_the_mean_size": 0.8, "mean_absolute_difference_in_changes_between_members_as_percent_of_their_mean_size": 5.0}, "r²SCAN-D4 against ωB97M-V": {"on_each_member's_sign": {"agree": 4, "disagree": 0}, "on_each_pair's_order": {"agree": 6, "disagree": 0}, "mean_difference": 30.8, "mean_absolute_difference_as_percent_of_the_mean_size": 7.7, "mean_absolute_difference_in_changes_between_members_as_percent_of_their_mean_size": 11.3}, "ωB97M(2) against ωB97M-V": {"on_each_member's_sign": {"agree": 4, "disagree": 0}, "on_each_pair's_order": {"agree": 6, "disagree": 0}, "mean_difference": 20.5, "mean_absolute_difference_as_percent_of_the_mean_size": 5.1, "mean_absolute_difference_in_changes_between_members_as_percent_of_their_mean_size": 11.4}, "CCSD(T) against ωB97M-V": {"on_each_member's_sign": {"agree": 4, "disagree": 0}, "on_each_pair's_order": {"agree": 6, "disagree": 0}, "mean_difference": 21.8, "mean_absolute_difference_as_percent_of_the_mean_size": 5.5, "mean_absolute_difference_in_changes_between_members_as_percent_of_their_mean_size": 11.1}}}, {"quantity": "the length of the bond that breaks, in Å", "methods_and_checks": ["Relaxed in PBE0-D3(BJ), in the DFT code. On 33 measured gas-phase bond lengths, PBE0-D3(BJ) is off by a mean of 0.009 Å (0.5%), and passes the marks that were set beforehand."], "members": [{"member": "TiCp2(OH)2 (Z = Cp)", "PBE0-D3(BJ)": 1.876}, {"member": "TiF2(OH)2 (Z = F)", "PBE0-D3(BJ)": 1.781}, {"member": "TiCl2(OH)2 (Z = Cl)", "PBE0-D3(BJ)": 1.769}, {"member": "Ti(NMe2)2(OH)2 (Z = NMe2, dimethylamido)", "PBE0-D3(BJ)": 1.829}]}]}